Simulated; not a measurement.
{"material": "amorphous Al₆₄Si₃₆ oxynitride with 47% N", "family": "silicate glasses and oxynitrides", "design": {"base": "Al", "second": "Si", "second_percent": 36, "third": null, "third_percent": 0, "fourth": null, "fourth_percent": 0, "nitrogen": 47}, "nominal_atomic_percent": {"Al": 27.11, "N": 27.09, "O": 30.55, "Si": 15.25}, "method": "One cell of this glass, which learned potentials quenched from the melt and DFT then relaxed. One cell's values scatter about the glass's. Springs kept the hot anions from pairing. So fast a quench leaves more disorder than a real glass has, and the composition may really crystallise or unmix. VASP then calculated the cells in r²SCAN+rVV10 at one k-point, without spin. A cell counts as relaxed if no force is over 0.15 eV/Å. A learned potential proposes how the ions follow a strain or a field, and directions in which it slides are pinned. That can leave one cell's modulus a fifth too high. The moduli are Voigt's averages, an upper bound. Neighbours are counted within 1.32 times the cation's usual distance to its three nearest anions, and their means are over the cations. The mean bond length averages each kind of bond's median. The formation energy is from the elements' crystals and molecules, whose runs had their own cutoff and k-meshes, with no correction. The electrons' responses are plain r²SCAN's. The spectrum is of independent electrons on a finer mesh, with the empty bands raised by HSE06's shift. Tauc's line is fitted where α is 30,000 to 200,000 per cm, and no gap is given where it ends well below the cells' lowest transitions. The index is at 633 nm, from ε∞ in a finite field, with that spectrum's dispersion.", "check_against_measurements": {"summary": "Against measurements on dense films and bulk glasses of oxides and oxynitrides, this method's mean error, and its root-mean-square error in a change, were: density 1% low and 5% (45 cases); Young's modulus 18% low and 21% (29 cases); index 1% high and 3% (34 cases); dielectric constant κ 3% low and 37% (76 cases); Tauc gap 13% low and 23% (31 cases, and 1 with no value). Over amorphous materials of all sorts, they were 1% high and 2% for 50 bond lengths, and 1% high and 13% for 53 coordination numbers. No formation energy or thermal conductivity was compared.", "properties": {"density": {"bar": "met", "least_change_taken_as_resolved": "12%"}, "Young's modulus": {"bar": "missed, with an error in a change of 21% (23% among films), against a bar of 11% and 64% for predicting no change", "least_change_taken_as_resolved": "26%"}, "refractive index": {"bar": "missed, with an error in a change of 4.1% among films, against a bar of 3.5% and 19% for predicting no change", "least_change_taken_as_resolved": "7%"}, "dielectric constant κ": {"bar": "missed, with an error in a change of 37% (45% among films), against a bar of 15% and 90% for predicting no change", "least_change_taken_as_resolved": "45%"}, "Tauc gap": {"bar": "missed, with an error in a change of 23%, against a bar of 9% and 39% for predicting no change", "least_change_taken_as_resolved": "26%"}, "mean bond length": {"bar": "missed, with an error in a change of 2.7% among films, against a bar of 2% and 22% for predicting no change", "least_change_taken_as_resolved": "4%"}, "mean coordination number": {"bar": "missed, with an error in a change of 13% (15% among films), against a bar of 10% and 69% for predicting no change", "least_change_taken_as_resolved": "17%"}}}, "atoms_in_the_cell": {"Al": 26, "N": 26, "O": 30, "Si": 15}, "density_g_per_cm3": 3.089, "youngs_modulus_gpa": 193.879, "mean_coordination": 4.317, "mean_bond_length_angstrom": 1.803, "formation_energy_ev_per_atom": -2.21, "bulk_modulus_gpa": 115.672, "shear_modulus_gpa": 79.416, "failures": [], "structure_from_the_learned_potential": {"cubic_cell_side_angstrom": 10.212, "positions_angstrom": {"Al": [[3.44, 9.175, 7.565], [6.935, 5.878, 6.766], [2.64, 8.488, 0.945], [9.975, 3.859, 6.65], [6.36, 5.255, 10.051], [1.711, 7.526, 3.941], [2.577, 3.722, 3.623], [9.741, 1.612, 8.606], [4.539, 2.968, 1.419], [2.264, 0.961, 2.709], [7.588, 2.146, 2.396], [9.228, 4.851, 1.707], [7.778, 9.523, 7.481], [6.583, 5.068, 2.526], [0.898, 6.893, 7.028], [9.824, 7.292, 1.861], [2.517, 0.991, 9.983], [7.418, 3.05, 4.999], [2.685, 4.577, 6.629], [4.94, 3.407, 5.907], [5.822, 0.167, 5.605], [10.151, 8.986, 9.37], [5.243, 9.787, 1.768], [2.492, 1.947, 7.424], [9.424, 5.863, 9.017], [4.619, 6.5, 1.42]], "N": [[4.948, 10.0, 3.699], [3.561, 2.32, 2.992], [9.43, 3.171, 2.284], [2.125, 9.581, 4.051], [3.553, 2.669, 10.138], [5.676, 1.945, 5.02], [3.474, 7.388, 4.386], [0.597, 6.712, 5.156], [3.739, 0.603, 8.421], [8.56, 1.662, 4.267], [8.974, 6.142, 3.017], [6.658, 3.973, 6.415], [8.576, 0.954, 1.355], [1.422, 7.485, 2.113], [5.192, 4.706, 1.315], [4.251, 7.901, 8.598], [0.061, 5.796, 0.528], [9.316, 4.115, 4.959], [5.84, 1.613, 2.006], [2.457, 6.06, 7.603], [7.567, 5.141, 8.583], [6.046, 2.58, 8.871], [2.981, 6.467, 0.28], [3.813, 3.258, 7.339], [3.677, 4.585, 4.944], [9.114, 10.163, 8.464]], "O": [[6.976, 8.051, 8.091], [4.373, 9.362, 6.006], [1.153, 1.375, 1.323], [7.558, 9.677, 5.583], [6.297, 0.388, 7.392], [1.989, 4.804, 2.358], [6.849, 9.066, 1.875], [9.235, 8.577, 0.788], [1.399, 3.337, 6.622], [10.058, 7.483, 8.462], [2.312, 0.99, 6.018], [7.636, 4.984, 1.057], [5.4, 6.361, 6.071], [8.772, 2.759, 7.514], [3.248, 0.104, 1.337], [5.519, 6.202, 3.363], [5.813, 9.82, 9.796], [10.101, 5.305, 7.522], [7.01, 3.64, 3.386], [4.29, 8.216, 1.653], [1.303, 1.527, 8.657], [1.62, 9.305, 9.895], [10.082, 10.065, 5.574], [9.634, 2.751, 9.933], [6.005, 7.014, 0.139], [4.739, 5.093, 8.921], [1.819, 8.772, 6.787], [9.032, 9.306, 3.269], [8.168, 6.449, 5.705], [1.205, 2.491, 3.917]], "Si": [[4.989, 1.512, 3.502], [1.67, 5.943, 1.23], [5.411, 0.875, 8.707], [3.517, 6.37, 8.837], [8.32, 9.594, 1.755], [8.799, 10.207, 4.614], [1.47, 9.933, 5.625], [3.779, 9.03, 4.452], [9.328, 5.961, 4.684], [4.428, 3.403, 8.917], [9.829, 2.864, 3.905], [7.276, 3.51, 7.956], [5.788, 8.198, 9.214], [9.866, 2.004, 1.115], [4.547, 6.146, 4.722]]}}, "structure_relaxed_by_dft": {"cubic_cell_side_angstrom": 10.188, "positions_angstrom": {"Al": [[3.431, 9.153, 7.554], [6.914, 5.883, 6.767], [2.63, 8.469, 0.942], [9.952, 3.848, 6.63], [6.338, 5.232, 10.031], [1.699, 7.515, 3.93], [2.567, 3.709, 3.621], [9.722, 1.615, 8.574], [4.525, 2.968, 1.425], [2.253, 0.962, 2.708], [7.569, 2.154, 2.383], [9.203, 4.837, 1.689], [7.766, 9.489, 7.461], [6.59, 5.062, 2.523], [0.89, 6.875, 7.01], [9.782, 7.278, 1.866], [2.505, 0.992, 9.966], [7.409, 3.038, 4.994], [2.676, 4.566, 6.605], [4.93, 3.399, 5.887], [5.809, 0.157, 5.593], [10.127, 8.967, 9.34], [5.225, 9.773, 1.745], [2.495, 1.941, 7.407], [9.385, 5.851, 8.991], [4.609, 6.485, 1.442]], "N": [[4.943, 9.973, 3.692], [3.556, 2.314, 2.996], [9.417, 3.165, 2.277], [2.121, 9.55, 4.034], [3.525, 2.681, 10.122], [5.674, 1.937, 5.015], [3.458, 7.362, 4.374], [0.588, 6.692, 5.138], [3.733, 0.61, 8.402], [8.536, 1.647, 4.245], [8.911, 6.12, 3.004], [6.641, 3.973, 6.397], [8.552, 0.96, 1.339], [1.406, 7.47, 2.109], [5.179, 4.701, 1.323], [4.244, 7.882, 8.588], [0.056, 5.79, 0.52], [9.283, 4.101, 4.943], [5.826, 1.609, 1.992], [2.448, 6.039, 7.586], [7.549, 5.135, 8.56], [6.03, 2.581, 8.855], [2.971, 6.445, 0.287], [3.807, 3.257, 7.32], [3.678, 4.572, 4.929], [9.092, 10.148, 8.444]], "O": [[6.968, 8.023, 8.085], [4.367, 9.325, 5.998], [1.155, 1.367, 1.308], [7.541, 9.642, 5.565], [6.289, 0.381, 7.381], [1.975, 4.794, 2.368], [6.828, 9.048, 1.873], [9.211, 8.553, 0.772], [1.397, 3.321, 6.589], [10.022, 7.468, 8.43], [2.325, 0.985, 6.002], [7.616, 4.9, 1.036], [5.384, 6.358, 6.067], [8.745, 2.747, 7.48], [3.252, 0.113, 1.333], [5.517, 6.198, 3.356], [5.792, 9.796, 9.793], [10.074, 5.288, 7.505], [6.989, 3.629, 3.388], [4.276, 8.199, 1.64], [1.302, 1.528, 8.631], [1.621, 9.282, 9.867], [10.064, 10.038, 5.554], [9.615, 2.762, 9.896], [6.002, 6.99, 0.155], [4.732, 5.09, 8.904], [1.815, 8.747, 6.778], [9.024, 9.279, 3.246], [8.146, 6.445, 5.703], [1.199, 2.454, 3.897]], "Si": [[4.986, 1.506, 3.496], [1.656, 5.929, 1.231], [5.403, 0.876, 8.694], [3.503, 6.356, 8.819], [8.298, 9.575, 1.735], [8.779, 10.173, 4.596], [1.477, 9.905, 5.61], [3.78, 9.001, 4.439], [9.291, 5.949, 4.667], [4.406, 3.404, 8.901], [9.805, 2.85, 3.892], [7.257, 3.507, 7.932], [5.776, 8.174, 9.208], [9.843, 2.007, 1.102], [4.538, 6.132, 4.715]]}}, "run_times": ["melt and quench on the learned potential PET-MAD-S 1.6 (with VASP's single points, to correct its pressure), 6 runs (97 to 99 atoms): 4,805 to 7,198 s each on 4 vCPUs (AMD EPYC).", "r²SCAN+rVV10 relaxation in VASP, 6 runs (97 to 99 atoms): 236 to 407 s each on 16 vCPUs (AMD EPYC, Intel Xeon).", "r²SCAN response to a field in VASP, 4 runs (97 to 99 atoms): 511 to 791 s each on 16 vCPUs (AMD EPYC, Intel Xeon).", "r²SCAN+rVV10 force constants in VASP, 4 runs (97 to 99 atoms): 330 to 477 s each on 16 vCPUs (AMD EPYC, Intel Xeon).", "r²SCAN+rVV10 elastic constants in VASP, 6 runs (97 to 99 atoms): 501 to 1,346 s each on 16 vCPUs (AMD EPYC, Intel Xeon).", "HSE06 levels in VASP, 4 runs (97 to 99 atoms): 76 to 128 s each on 16 vCPUs (AMD EPYC).", "r²SCAN optical spectrum in VASP, 4 runs (97 to 99 atoms): 326 to 421 s each on 16 vCPUs (AMD EPYC)."]}